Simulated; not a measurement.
{"formula": "Ca4GdO(BO3)3", "space_group": "Cm", "property": "pair of antisites", "of": {"defect": "Ca and Gd on each other's sites", "charge": 0}, "method": {"name": "r²SCAN supercell, relaxed in a fixed cell", "program": "dft", "known_error": "It wasn't checked against measurement; in our tests larger cells changed it by up to 0.52 eV, and may change it by more where the two atoms aren't neighbours or leave their sites."}, "notes": ["Two nearby atoms of unlike elements, from among B, Ca and Gd, were exchanged in an antiferromagnetic supercell of 108 atoms that repeats every 9.9 Å, and all atoms were relaxed in the fixed cell.", "Only the neutral defect was calculated, though in a crystal with a gap a charged one may cost less.", "An element's sites are numbered in the order in which the structure lists them.", "The remaining notes are on the crystal's structure and ground state.", "The gap in r²SCAN is typically 20 to 30% too narrow, by our tests.", "r²SCAN can choose the wrong magnetic order, or give one to a crystal that really has none."], "values": {"energy_to_exchange_two_nearby_atoms_eV": 0.38}, "structure": {"cell": {"a": 8.077, "b": 15.998, "c": 3.552, "beta": 101.28}, "sites": [["Ca", "4b", 0, 0.1127, 0], ["Ca", "4b", 0.1227, 0.3175, 0.3293], ["Gd", "2a", 0.3592, 0, 0.6728], ["B", "2a", 0.7341, 0, 0.3733], ["B", "4b", 0.3093, 0.1944, 0.7549], ["O", "2a", 0.1855, 0, 0.0924], ["O", "2a", 0.5599, 0, 0.2765], ["O", "4b", 0.1521, 0.1718, 0.5572], ["O", "4b", 0.3201, 0.4253, 0.4214], ["O", "4b", 0.3279, 0.269, 0.9502], ["O", "4b", 0.4472, 0.1429, 0.7527]], "relaxed_in": "r²SCAN", "starting_structure": "a measured one from the Crystallography Open Database"}, "ground_state": {"method": "r²SCAN", "program": "dft", "energy_above_hull_meV_per_atom": 0, "magnetic_order": "antiferromagnetic"}, "notes_on_the_results": {"notes": ["The cheapest pair is Ca1–Gd (3.79 Å), whose exchange takes 0.38 eV.", "The mean distance to the atoms that were nearest to each site goes from 2.34 to 2.30 Å with Gd on Ca1's site (6 O) and from 2.34 to 2.39 Å with Ca on Gd's site (6 O).", "The exchanged atoms' moments: Gd −6.8 μB, against −6.8 on its own site. Each is counted in a sphere whose size follows the atom's shortest bond, so part of a change can come from that. The crystal's gap in r²SCAN is 4.95 eV, and the swap leaves no level deep in it, and no free electrons or holes. Its empty levels lie down to about 0.2 eV under the conduction band.", "A learned potential (PET-OMat) gave DFT its first guesses, and found no other low minimum by pushing the atoms around this pair, leaving aside any in which it goes back. Also relaxed: Ca1–Gd (3.83 Å), 0.01 eV higher; another Ca1–Gd (3.83 Å), 0.02 eV higher; another Ca1–Gd (3.79 Å), 0.02 eV higher; Ca2–Gd (3.94 Å), 0.15 eV higher; another Ca2–Gd (3.94 Å), 0.17 eV higher; Ca2–Gd (4.07 Å), 0.18 eV higher; another Ca2–Gd (4.07 Å), 0.20 eV higher. Further pairs were relaxed only with that potential, which puts B2–Ca2 (2.93 Å), another B2–Ca2 (2.93 Å), B2–Ca1 (3.09 Å) and 19 more higher, though it can misrank them."]}, "run_times": {"this_property": ["The learned potential PET-OMat, relaxations of a supercell with an antisite pair (108 atoms, 30 defect positions): 7.4 min on 16 vCPUs (AMD EPYC).", "r²SCAN relaxation in a fixed cell, 9 runs (108 atoms, 6 k-points, spin-polarised): from 77 s (5 steps) to 1.8 min (6 steps) on 16 vCPUs (AMD EPYC), summing to 13 min.", "r²SCAN single point, 15 runs (spin-polarised): from 15 s (36 atoms, 18 k-points) to 3.0 min (108 atoms, 18 k-points) on 16 vCPUs, summing to 22 min.", "Together these used 11 vCPU-hours.", "Its runs, timed or not, include those on the perfect crystal."]}}